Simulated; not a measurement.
{"title": "Co-reactant's ligand exchange, on β-Si₃N₄(0001) with 6.0 NH₂ and 6.0 NH per nm²: first ZrCp(NMe₂)₃ binds at N–H and loses NMe₂ as HNMe₂; and in this step NH₃ replaces the grafted group's NMe₂ with NH₂, releasing HNMe₂, helped by one NH₃ from the gas, which passes the proton on", "sort": "co-reactant's ligand exchange", "process": "Steps of this sort occur in a co-reactant's half-cycle of atomic layer deposition. These molecules and this surface are one of many combinations that were calculated for comparison, and need not be a working process.", "equation": "N–Zr(C₅H₅)(NMe₂)₂* + NH₃ + NH₃ → N–Zr(C₅H₅)(NH₂)(NMe₂)* + HNMe₂ + NH₃", "notation": "A star marks what is bound to the surface. The atoms before a grafted atom count the surface's hydrogens that its ligands have taken, and it may be bonded to more. Cp is cyclopentadienyl and NMe₂ is dimethylamido. Energies from the gas include the helping molecule's own adsorption.", "surface": "β-Si₃N₄(0001) with 6.0 NH₂ and 6.0 NH per nm², carrying the product of N–H* + ZrCp(NMe₂)₃ → N–Zr(C₅H₅)(NMe₂)₂* + HNMe₂. Its Zr atom is bonded to one NH of the face's own", "molecules": ["ZrCp(NMe₂)₃, (cyclopentadienyl)tris(dimethylamido)zirconium", "NH₃, ammonia", "HNMe₂, dimethylamine"], "series": [{"series": "on β-Si₃N₄(0001) with 6.0 NH₂ and 6.0 NH per nm²: first M(C₅H₅)(NMe₂)₃ binds at N–H and loses NMe₂ as HNMe₂; and in this step NH₃ replaces the grafted group's NMe₂ with NH₂, releasing HNMe₂, helped by one NH₃ from the gas, which passes the proton on", "what_changes": "the central atom M", "here": "Zr"}, {"series": "on β-Si₃N₄(0001) with 6.0 NH₂ and 6.0 NH per nm²: first a precursor of Zr binds at N–H and loses NMe₂ as HNMe₂; and in this step NH₃ replaces the grafted group's NMe₂ with NH₂, releasing HNMe₂, helped by one NH₃ from the gas, which passes the proton on", "what_changes": "the rest of the precursor", "here": "ZrCp(NMe₂)₃"}, {"series": "on β-Si₃N₄(0001) with 6.0 NH₂ and 6.0 NH per nm²: first ZrCp(NMe₂)₃ binds at N–H and loses NMe₂ as HNMe₂; and in this step NH₃ replaces the grafted group's NMe₂ with NH₂, releasing HNMe₂, with or without a helper, whose own adsorption counts in energies from the gas", "what_changes": "the helping molecule", "here": "one NH₃ from the gas, which passes the proton on"}], "method": {"slab": "The slab was cut from the bulk crystal, with five atomic planes. Its lowest layers are held at the bulk's places, and their cut bonds are capped with H. Its top was annealed with the learned potential PET-MAD-S 1.6, and r²SCAN+rVV10 then chose among several forms. The cell has r²SCAN+rVV10's own lattice constants. The crystal's own narrow channels run straight through the slab, to its held back. For this record DFT relaxed all but the 60 held atoms of the slab's 187 (ZrSi₄₅C₉H₆₁N₇₁), in a periodic cell of 13.16 by 13.16 Å at 120° (1.50 nm²) that is 27.5 Å high. Any DFT that went into making the slab beforehand, as for its lattice constants, was done in our DFT code, another plane-wave PAW code.", "dft": "Plane-wave PAW DFT in VASP 6.6.1, with a cutoff of 500 eV, the Γ point alone, Gaussian smearing of 0.01 eV and a dipole correction. Each gas is one molecule in a box, at the same cutoff. The PAW datasets are VASP's C_GW_new, H_GW, N_GW_new, Si and Zr_sv_GW, whose projectors are applied in real space on slabs. Structures were converged on r²SCAN+rVV10's own forces, to 0.03 eV/Å unless a doubt says otherwise, by our optimiser, in which a learned potential only chooses the next point. Each energy is then a single point from a fresh start, with its total moment held at a whole number. Where a closed shell on a slab had orbitals that polarise easily, or a narrow gap, a start with opposed moments was tried too, and a triplet if that won, if the gap was narrow or, in r²SCAN+rVV10, if one atom had filled and empty levels close together. A molecule with a small gap was tried at other total moments. Other methods began from r²SCAN+rVV10's moments, and on a slab kept an open shell's total. The lowest state is given, and that search can miss a lower one. The values in HSE06-D3(BJ), rev-vdW-DF2 and RPBE are such single points on r²SCAN+rVV10's structures, and not those methods' own minima or saddles. RPBE has no dispersion term, so can put a state that dispersion binds, as it does a large adsorbed molecule, far too high. Short launches in RPBE start each run, seed its spins, and print the charges of r²SCAN+rVV10's orbitals, which they then hold still. Their energies and forces, of which VASP can warn, aren't used.", "search": "Paths were searched with the potential PET-MAD (PET-MAD-S 1.6, learned from r²SCAN without spin), with D3(BJ) added. From 2 choices of reacting atoms it relaxed 269 poses with the bonds half made, tried to climb from 27 of them to saddles, and drove the bonds from 20 other starts, and found 45 paths, repeats included. A second learned potential made 139 further searches for saddles and relaxed 200 poses of the adsorbed gas. 6 of the lowest paths were then tried in DFT. The record gives one that runs downhill from the gas if there is one, and otherwise the lowest, preferring those without side reactions. Each saddle has a negative curvature in DFT, and was followed down on both sides. A lower path, or another reaction altogether, may exist. Any barrier between the gas and the path's start wasn't searched for in DFT.", "clusters": "A value “on a cluster” is the slab's in HSE06-D3(BJ), plus the named method's less HSE06-D3(BJ)'s on C8H23N5Zr, which is cut from each structure around the reacting atoms, with H on its 2 cut bonds. A gas is its own cluster. Those runs are PySCF's, all-electron and scalar-relativistic (X2C), with density fitting and no counterpoise correction. The functionals are in x2c-TZVPPall with added diffuse functions, and the VV10 and rVV10 terms are evaluated on densities that were converged without them. Whatever the cluster leaves out, such as most of a molecule's binding by dispersion, stays the hybrid's. As a test of the cut, the change from r²SCAN+rVV10 to HSE06-D3(BJ) in the barrier differs by 0.00 eV between cluster and slab, or 1% of that value. In six other cases, ωB97M-V's values on a cluster lay a mean 0.07 eV (6%) from its values on the whole slab in our DFT code, mostly binding more, and 0.19 eV (25%) for one adsorption.", "zero_point_terms": "They are harmonic, from the vibrations of 18 atoms at and around the reacting bonds, with all the others held. Each is for r²SCAN+rVV10's own states, and needn't suit a method whose value is between others. DFT's are from central differences of 0.03 Å, which soften the turning of an X–H, so that a free H₂'s or HF's reads up to about 200i cm⁻¹. "}, "known_errors": ["This sort of step missed our check against measurements. Against 4 measured apparent activation energies, of silanes with silica's OH and of water with Al–CH₃, with zero-point terms added, r²SCAN+rVV10 was off by 0.27 eV on average (31% of their mean size), and too low in 2. On the same structures the error was 0.26 eV (30%) in HSE06-D3(BJ), 0.28 eV (33%) in rev-vdW-DF2, 0.48 eV (56%) in RPBE. Of 5 differences over 0.3 eV between those cases, r²SCAN+rVV10 had the right sign in 3, and was off by 0.45 eV (55%) on average. One reference was measured in supercritical CO₂, and one is our slope through two measured rates. No barrier of a metal precursor, or on a nitride, was checked. As a rough test of energies, one molecule's ligand exchanges in r²SCAN+rVV10 released this share of a whole cycle's measured heat, which includes the film's condensation: 72% for Al₂O₃. These checks, and any counts of repeated searches, are from calculations in our DFT code, another code. On our DFT code's structures for 81 cases, VASP's barriers and energies differed from that code's by a mean 0.016 eV in r²SCAN+rVV10 (1.4% of their mean size), by 0.009 eV or less in HSE06-D3(BJ) and RPBE (under 1%), and by 0.031 eV in rev-vdW-DF2 (3%). In the 38 quickest of 64 cases that were repeated whole, r²SCAN+rVV10's values differed by a median 0.013 eV (1%). But three of those searches ended with another path or site, and had values up to fourfold, or 1.5 eV, apart.", "In 97 random steps of this kind, searched with one potential, a second search with twice the tries found a path more than 0.1 eV lower, or one with no barrier, in 16, where barriers averaged 0.9 eV. Three slower ones hadn't ended, and neither search can find a mechanism that wasn't among its routes.", "In our DFT code, a finer k-mesh moved barriers and reaction energies by under 0.01 eV on average (under 1%), and by 0.17 eV at most.", "Energies are electronic ones, extrapolated to no smearing, with no zero-point, thermal or entropy terms and no spin–orbit coupling. They hold for this slab and coverage, and the slab's size wasn't varied for this case."], "reacting_bonds": {"site_and_mechanism": "at the grafted Zr, with NH₃ passing the proton on", "bonds_to_form": ["H189–N192", "H193–N171", "Zr159–N188"], "bonds_to_break": ["N192–H193", "N188–H189"], "bonds_free_to_break_or_stay": ["Zr159–N171"]}, "outcome": "One saddle was found on the path. The path's largest rise is from the path's start to the products apart.", "values": [{"quantity": "barrier", "definition": "The energy of the saddle less that of the path's start.", "eV": {"r²SCAN+rVV10": 0.74, "HSE06-D3(BJ)": 0.76, "rev-vdW-DF2": 0.69, "RPBE": 0.79, "ωB97M-V on a cluster": 0.89}, "agreement": "The slab's 3 methods with dispersion span 0.07 eV, or 9% of r²SCAN+rVV10's value.", "zero_point_term_to_add_eV": {"r²SCAN+rVV10": -0.13}}, {"quantity": "saddle's energy from the gas", "definition": "The energy of the saddle less that of the reactants apart. It's negative where the saddle lies below the gas's level.", "eV": {"r²SCAN+rVV10": 0.02, "HSE06-D3(BJ)": 0.18, "rev-vdW-DF2": 0.12, "RPBE": 1.09, "ωB97M-V on a cluster": 0.22}, "agreement": "The slab's 3 methods with dispersion agree on the sign, and span 0.16 eV.", "zero_point_term_to_add_eV": {"r²SCAN+rVV10": 0.05}}, {"quantity": "reverse barrier", "definition": "The energy of the saddle less that of the path's end.", "eV": {"r²SCAN+rVV10": 0.45, "HSE06-D3(BJ)": 0.48, "rev-vdW-DF2": 0.41, "RPBE": 0.58, "ωB97M-V on a cluster": 0.61}, "agreement": "The slab's 3 methods with dispersion span 0.07 eV, or 16% of r²SCAN+rVV10's value.", "zero_point_term_to_add_eV": {"r²SCAN+rVV10": -0.14}}, {"quantity": "largest rise", "definition": "Each method's own largest rise from one state to a later one, between the reactants and the products, among the states that it calculated. In r²SCAN+rVV10 it's from the path's start to the products apart.", "eV": {"r²SCAN+rVV10": 0.95, "HSE06-D3(BJ)": 0.79, "rev-vdW-DF2": 0.8, "RPBE": 1.09, "ωB97M-V on a cluster": 0.89}, "agreement": "The slab's 3 methods with dispersion span 0.16 eV, or 17% of r²SCAN+rVV10's value.", "zero_point_term_to_add_eV": {"r²SCAN+rVV10": -0.16}}, {"quantity": "adsorption energy", "definition": "The energy of the path's start less that of the reactants apart. It's negative where the gas binds, before it reacts. Only places near the reacting sites were searched.", "eV": {"r²SCAN+rVV10": -0.71, "HSE06-D3(BJ)": -0.58, "rev-vdW-DF2": -0.58, "RPBE": 0.3, "ωB97M-V on a cluster": -0.67}, "agreement": "The slab's 3 methods with dispersion agree on the sign, and span 0.13 eV, or 18% of r²SCAN+rVV10's value. RPBE, without dispersion, has the opposite sign to r²SCAN+rVV10.", "zero_point_term_to_add_eV": {"r²SCAN+rVV10": 0.18}}, {"quantity": "reaction energy", "definition": "The energy of the products apart less that of the reactants apart. It's negative where the step releases energy. The surface after was relaxed from this path's end, and may not be in its lowest form.", "eV": {"r²SCAN+rVV10": 0.24, "HSE06-D3(BJ)": 0.22, "rev-vdW-DF2": 0.23, "RPBE": -0.21, "ωB97M-V on a cluster": 0.18}, "agreement": "The slab's 3 methods with dispersion agree on the sign, and span 0.02 eV, or 8% of r²SCAN+rVV10's value. RPBE, without dispersion, has the opposite sign to r²SCAN+rVV10.", "zero_point_term_to_add_eV": {"r²SCAN+rVV10": 0.02}}, {"quantity": "reaction energy to the lowest product found", "definition": "The same equation's energy, to the lowest product of a separate search over sites and conformers, which a learned potential proposed and DFT relaxed. No path to that product was calculated. This case's series take this value. Its route or site, before it relaxed: at the grafted Zr, with NH₃ passing the proton on. In it Zr159 is bonded to N188, N151, N180, C163, C162, C161, C164 and C160; N188 is bonded to H191, H190 and Zr159.", "eV": {"r²SCAN+rVV10": -0.04, "HSE06-D3(BJ)": -0.07, "rev-vdW-DF2": -0.06, "RPBE": -0.5}, "agreement": "The slab's 3 methods with dispersion agree on the sign, and span 0.03 eV. RPBE, without dispersion, has the same sign as r²SCAN+rVV10."}, {"quantity": "reaction energy before anything leaves", "definition": "The energy of the path's end less that of the reactants apart.", "eV": {"r²SCAN+rVV10": -0.42, "HSE06-D3(BJ)": -0.29, "rev-vdW-DF2": -0.29, "RPBE": 0.51, "ωB97M-V on a cluster": -0.4}, "agreement": "The slab's 3 methods with dispersion agree on the sign, and span 0.13 eV, or 31% of r²SCAN+rVV10's value. RPBE, without dispersion, has the opposite sign to r²SCAN+rVV10.", "zero_point_term_to_add_eV": {"r²SCAN+rVV10": 0.19}}, {"quantity": "desorption energy of what leaves", "definition": "The energy of the products apart less that of the path's end. It includes the surface's relaxation afterwards, and no barrier to it was searched for.", "eV": {"r²SCAN+rVV10": 0.66, "HSE06-D3(BJ)": 0.51, "rev-vdW-DF2": 0.52, "RPBE": -0.72, "ωB97M-V on a cluster": 0.58}, "agreement": "The slab's 3 methods with dispersion agree on the sign, and span 0.15 eV, or 23% of r²SCAN+rVV10's value. RPBE, without dispersion, has the opposite sign to r²SCAN+rVV10.", "zero_point_term_to_add_eV": {"r²SCAN+rVV10": -0.17}}], "rate_constants": {"about": "log₁₀ of rates in s⁻¹ over one saddle at one site, by harmonic transition-state theory. Each takes its method's energies, and r²SCAN+rVV10's quantum vibrations of the atoms that the zero-point terms cover, with those under 50 cm⁻¹ raised to that. The spread is that of the methods with dispersion. It isn't the whole error, since tunnelling, other paths, anharmonic motion and the other atoms' entropy are left out. None is given where a barrier is too low for the theory, or from a molecule that the method binds by under 3kT. They haven't been checked against measurements, and aren't rates of growth or etching.", "tables": [{"of": "From the path's start over the saddle. The molecule can desorb instead, so this doesn't rank gases by how readily they react. The products lie above this saddle, so the whole step can be far slower.", "rates": [{"celsius": 100, "log10_per_second": {"r²SCAN+rVV10": 3.4, "HSE06-D3(BJ)": 3.1, "rev-vdW-DF2": 4.0, "RPBE": null, "ωB97M-V on a cluster": 1.4}, "spread_in_decades": 2.6}, {"celsius": 200, "log10_per_second": {"r²SCAN+rVV10": 5.1, "HSE06-D3(BJ)": 4.9, "rev-vdW-DF2": 5.6, "RPBE": null, "ωB97M-V on a cluster": 3.5}, "spread_in_decades": 2.1}, {"celsius": 300, "log10_per_second": {"r²SCAN+rVV10": 6.2, "HSE06-D3(BJ)": 6.0, "rev-vdW-DF2": 6.6, "RPBE": null, "ωB97M-V on a cluster": 4.9}, "spread_in_decades": 1.7}, {"celsius": 400, "log10_per_second": {"r²SCAN+rVV10": 7.0, "HSE06-D3(BJ)": 6.8, "rev-vdW-DF2": 7.3, "RPBE": null, "ωB97M-V on a cluster": 5.8}, "spread_in_decades": 1.5}]}, {"of": "Backwards from the path's end over the saddle. The molecule can desorb instead, so this doesn't rank gases by how readily they react.", "rates": [{"celsius": 100, "log10_per_second": {"r²SCAN+rVV10": 7.2, "HSE06-D3(BJ)": 6.8, "rev-vdW-DF2": 7.7, "RPBE": null, "ωB97M-V on a cluster": 5.0}, "spread_in_decades": 2.7}, {"celsius": 200, "log10_per_second": {"r²SCAN+rVV10": 8.0, "HSE06-D3(BJ)": 7.7, "rev-vdW-DF2": 8.4, "RPBE": null, "ωB97M-V on a cluster": 6.3}, "spread_in_decades": 2.1}, {"celsius": 300, "log10_per_second": {"r²SCAN+rVV10": 8.6, "HSE06-D3(BJ)": 8.3, "rev-vdW-DF2": 8.9, "RPBE": null, "ωB97M-V on a cluster": 7.1}, "spread_in_decades": 1.8}, {"celsius": 400, "log10_per_second": {"r²SCAN+rVV10": 8.9, "HSE06-D3(BJ)": 8.7, "rev-vdW-DF2": 9.2, "RPBE": null, "ωB97M-V on a cluster": 7.7}, "spread_in_decades": 1.5}]}]}, "notes": ["HSE06-D3(BJ)'s exact exchange is on VASP's coarser grid (PRECFOCK = Fast). "], "states": {"about": "All of these are r²SCAN+rVV10's, unless a key names another method. An atom's number is its place in the cell, and a bonded neighbour is any atom within about 1.3 times the sum of the covalent radii, which at a saddle can be a mere contact. Energies count from the surface before the step, with any arriving gas far away. An imaginary wavenumber is from DFT's curvature along a direction that the optimiser's model gave, so its size is roughly a lower limit. Stiff vibrations are the harmonic ones above 1300 cm⁻¹, of the atoms around the reacting bonds alone. A slab's gap and edges are those of the whole thin slab at its k-points, surface states and underside included, so they aren't the material's own. Where a molecule has no bound empty level, its LUMO is a state of its box. The dipole is the whole cell's, and is positive where its positive end is on top. Bader's charges are from VASP's smooth valence density, in basins that critic2 found, and in tests lay up to 0.23 e from those of our DFT code (about 6% of Si's, and 10% of H's). Bader's charges are left out where their basins were doubtful, and on a slab with covalent bonds between like atoms, where their signs can mislead. Hirshfeld's are on another scale, and are usually several times smaller. ", "in_order": [{"state": "the surface before the step", "is": "a minimum", "lengths_Å": {"Zr159–N171": 2.04}, "bonded_neighbours_Å": {"Zr159": "N171 2.04, N180 2.10, N151 2.11, C163 2.51, C164 2.54, C162 2.54, C161 2.57, C160 2.57, C170 2.77", "N171": "C172 1.44, C170 1.45, Zr159 2.04"}, "hirshfeld_charges_e": {"N171": -0.25}, "gap_eV": {"r²SCAN+rVV10": 3.57, "HSE06-D3(BJ)": 4.11}, "band_edges_from_the_vacuum_eV": {"r²SCAN+rVV10": {"highest_filled": -4.34, "lowest_empty": -0.77}, "HSE06-D3(BJ)": {"highest_filled": -4.94, "lowest_empty": -0.82}}, "dipole_e_Å": 0.67}, {"state": "the first arriving gas", "is": "a molecule of NH₃", "lengths_Å": {"N188–H189": 1.01}, "stiff_vibrations_per_cm": [1663, 1665, 3449, 3570, 3574], "bonded_neighbours_Å": {"N188": "H190 1.01, H189 1.01, H191 1.01", "H189": "N188 1.01"}, "bader_charges_e": {"N188": -1.23, "H189": 0.41}, "hirshfeld_charges_e": {"N188": -0.3, "H189": 0.1}, "homo_lumo_gap_eV": {"r²SCAN+rVV10": 6.21, "HSE06-D3(BJ)": 6.75}}, {"state": "the second arriving gas", "is": "a molecule of NH₃", "lengths_Å": {"N192–H193": 1.01}, "stiff_vibrations_per_cm": [1663, 1665, 3449, 3570, 3574], "bonded_neighbours_Å": {"N192": "H194 1.01, H193 1.01, H195 1.01", "H193": "N192 1.01"}, "bader_charges_e": {"N192": -1.23, "H193": 0.41}, "hirshfeld_charges_e": {"N192": -0.3, "H193": 0.1}, "homo_lumo_gap_eV": {"r²SCAN+rVV10": 6.21, "HSE06-D3(BJ)": 6.75}}, {"state": "the path's start", "is": "a minimum", "energy_eV": -0.71, "lengths_Å": {"H189–N192": 2.1, "H193–N171": 2.1, "Zr159–N188": 2.46, "N192–H193": 1.03, "N188–H189": 1.02, "Zr159–N171": 2.16}, "bonded_neighbours_Å": {"Zr159": "N180 2.12, N151 2.15, N171 2.16, N188 2.46, C164 2.56, C163 2.56, C162 2.57, C160 2.59, C161 2.60, C179 2.87", "N171": "C172 1.45, C170 1.45, Zr159 2.16", "N188": "H191 1.02, H189 1.02, H190 1.03, Zr159 2.46", "H189": "N188 1.02", "N192": "H195 1.01, H194 1.01, H193 1.03", "H193": "N192 1.03"}, "hirshfeld_charges_e": {"N171": -0.26, "N188": -0.24, "H189": 0.09, "N192": -0.27, "H193": 0.08}, "gap_eV": {"r²SCAN+rVV10": 3.17, "HSE06-D3(BJ)": 3.69}, "dipole_e_Å": 0.56}, {"state": "the saddle", "is": "a saddle", "energy_eV": 0.02, "lengths_Å": {"H189–N192": 1.44, "H193–N171": 1.11, "Zr159–N188": 2.32, "N192–H193": 1.58, "N188–H189": 1.19, "Zr159–N171": 2.39}, "angles_deg": {"H193–N192–H189": 73, "N188–H189–N192": 165, "N192–H193–N171": 167, "Zr159–N171–H193": 103, "H189–N188–Zr159": 112, "N171–Zr159–N188": 71}, "imaginary_wavenumber_per_cm": 550, "bonded_neighbours_Å": {"Zr159": "N180 2.10, N151 2.13, N188 2.32, N171 2.39, C163 2.51, C164 2.53, C162 2.54, C160 2.58, C161 2.59, C179 2.89", "N171": "H193 1.11, C172 1.47, C170 1.47, Zr159 2.39", "N188": "H191 1.02, H190 1.03, H189 1.19, Zr159 2.32", "H189": "N188 1.19", "N192": "H195 1.02, H194 1.02", "H193": "N171 1.11"}, "hirshfeld_charges_e": {"N171": -0.15, "N188": -0.29, "H189": 0.05, "N192": -0.34, "H193": 0.05}, "gap_eV": {"r²SCAN+rVV10": 3.04, "HSE06-D3(BJ)": 3.84}, "dipole_e_Å": 0.39}, {"state": "the path's end", "is": "a minimum", "energy_eV": -0.42, "lengths_Å": {"H189–N192": 1.04, "H193–N171": 1.03, "Zr159–N188": 2.19, "N192–H193": 2.04, "N188–H189": 2.0, "Zr159–N171": 2.5}, "bonded_neighbours_Å": {"Zr159": "N180 2.12, N151 2.13, N188 2.19, N171 2.50, C163 2.52, C164 2.53, C162 2.57, C160 2.59, C161 2.61", "N171": "H193 1.03, C172 1.47, C170 1.47, Zr159 2.50", "N188": "H191 1.02, H190 1.02, Zr159 2.19", "H189": "N192 1.04", "N192": "H194 1.01, H195 1.01, H189 1.04", "H193": "N171 1.03"}, "hirshfeld_charges_e": {"N171": -0.13, "N188": -0.39, "H189": 0.07, "N192": -0.28, "H193": 0.08}, "gap_eV": {"r²SCAN+rVV10": 3.38, "HSE06-D3(BJ)": 3.91}, "dipole_e_Å": 0.82, "other_bonds_since_the_reactants": "Zr159–C170 parted"}, {"state": "the surface after the step", "is": "a minimum", "lengths_Å": {"Zr159–N188": 2.06}, "stiff_vibrations_per_cm": [1538, 3419, 3583], "bonded_neighbours_Å": {"Zr159": "N188 2.06, N151 2.08, N180 2.08, C164 2.51, C163 2.52, C162 2.57, C160 2.58, C161 2.61, C179 2.87", "N188": "H191 1.01, H190 1.02, Zr159 2.06"}, "hirshfeld_charges_e": {"N188": -0.41}, "gap_eV": {"r²SCAN+rVV10": 3.47, "HSE06-D3(BJ)": 4.19}, "band_edges_from_the_vacuum_eV": {"r²SCAN+rVV10": {"highest_filled": -4.44, "lowest_empty": -0.97}, "HSE06-D3(BJ)": {"highest_filled": -5.02, "lowest_empty": -0.83}}, "dipole_e_Å": 0.59}, {"state": "the first leaving gas", "is": "a molecule of C₂H₇N", "lengths_Å": {"H193–N171": 1.01}, "bonded_neighbours_Å": {"N171": "H193 1.01, C170 1.45, C172 1.45", "H193": "N171 1.01"}, "bader_charges_e": {"N171": -1.14, "H193": 0.39}, "hirshfeld_charges_e": {"N171": -0.17, "H193": 0.1}, "homo_lumo_gap_eV": {"r²SCAN+rVV10": 5.13, "HSE06-D3(BJ)": 5.61}}, {"state": "the second leaving gas", "is": "a molecule of NH₃", "lengths_Å": {"H189–N192": 1.01}, "stiff_vibrations_per_cm": [1661, 1665, 3447, 3569, 3571], "bonded_neighbours_Å": {"H189": "N192 1.01", "N192": "H195 1.01, H194 1.01, H189 1.01"}, "bader_charges_e": {"H189": 0.4, "N192": -1.21}, "hirshfeld_charges_e": {"H189": 0.1, "N192": -0.3}, "homo_lumo_gap_eV": {"r²SCAN+rVV10": 6.21, "HSE06-D3(BJ)": 6.75}}]}, "structures": {"about": "Positions in Å of the reacting groups and the atoms that hold them, with the vacuum along +z. The slab is periodic in its plane, so two bonded atoms may be printed a cell apart. The minima and saddles are r²SCAN+rVV10's.", "the path's start": "Zr159 0.33 5.07 16.69; C170 -0.24 8.04 17.59; N171 0.03 6.70 18.07; C172 0.63 6.76 19.38; H173 -1.02 8.55 18.18; H174 0.66 8.68 17.65; H175 -0.56 8.04 16.55; H176 -0.01 7.33 20.09; H177 1.61 7.27 19.38; H178 0.77 5.77 19.81; N188 -1.95 5.87 16.22; H189 -2.46 6.00 17.10; H190 -1.98 6.78 15.74; H191 -2.51 5.25 15.64; N192 -2.88 6.51 19.10; H193 -1.87 6.51 18.96; H194 -3.16 7.45 19.34; H195 -3.08 5.94 19.91", "the saddle": "Zr159 0.21 5.01 16.65; C170 -0.32 8.06 17.79; N171 -0.26 6.67 18.29; C172 0.49 6.65 19.55; H173 -0.97 8.66 18.43; H174 0.67 8.52 17.78; H175 -0.72 8.09 16.77; H176 0.13 7.44 20.23; H177 1.56 6.80 19.38; H178 0.34 5.70 20.05; N188 -1.93 5.83 16.28; H189 -2.51 6.00 17.30; H190 -1.96 6.72 15.77; H191 -2.47 5.20 15.70; N192 -2.88 6.30 18.66; H193 -1.32 6.46 18.57; H194 -3.43 7.15 18.79; H195 -3.36 5.58 19.20", "the path's end": "Zr159 0.13 4.98 16.65; C170 -0.46 8.06 18.05; N171 -0.23 6.67 18.47; C172 0.67 6.66 19.63; H173 -0.90 8.64 18.87; H174 0.48 8.53 17.76; H175 -1.14 8.09 17.20; H176 0.28 7.29 20.44; H177 1.65 7.03 19.34; H178 0.78 5.64 20.01; N188 -1.87 5.84 16.42; H189 -2.95 6.00 18.10; H190 -1.94 6.73 15.92; H191 -2.44 5.21 15.85; N192 -3.14 6.11 19.11; H193 -1.14 6.33 18.79; H194 -3.72 6.93 19.23; H195 -3.70 5.31 19.40"}, "run_times": ["search for the lowest product with the learned potential PET-MAD and D3(BJ), 2 runs (195 to 197 atoms): 1,008 to 1,106 s each on 16 vCPUs (AMD EPYC, Intel Xeon).", "first guesses at the step's saddles with the learned potential PET-MAD and D3(BJ), 2 runs (195 to 197 atoms): 689 to 811 s each on 16 vCPUs (Intel Xeon).", "relaxations with a learned potential, and not DFT, 3 runs (181 to 195 atoms): 35 to 66 s each on one shared H100.", "checks of the proposed structures with the learned potential PET-MAD and D3(BJ), 3 runs (195 to 197 atoms): 100 to 715 s each on 8 vCPUs (AMD EPYC, Intel Xeon).", "search for the step's paths with the learned potential PET-MAD and D3(BJ) (195 atoms): 11,551 s on 16 vCPUs (AMD EPYC).", "searches for saddles and their ends with a learned potential, and not DFT, 3 runs (195 atoms): 23 to 156 s each on one shared H100.", "single points of a molecule or a capped cluster in HSE06-D3(BJ), ωB97M-V, r²SCAN+rVV10, in a triple-zeta basis, in PySCF, 4 runs (29 to 37 atoms): 297 to 523 s each on 16 vCPUs (AMD EPYC, Intel Xeon).", "single points of a molecule or a capped cluster in HSE06-D3(BJ), ωB97M-V, r²SCAN+rVV10, in a triple-zeta basis, in PySCF, 4 runs (4 to 23 atoms): 7 to 238 s each on 8 vCPUs (Intel Xeon)."]}